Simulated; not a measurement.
{"formula": "Y2Ag3BiS6", "space_group": "C2/m", "property": "band gap under pressure", "method": {"name": "r²SCAN, from cells of slightly less and more volume with the shape and atoms relaxed, at 0 K", "program": "dft", "known_error": "In our tests of r²SCAN on nine mostly stiff crystals without moments, the gap's dE/d ln V was on average 1.0 eV from the measured one and its dE/dP 7 meV per GPa, though a soft crystal's error per GPa can be many times that."}, "notes": ["The slopes leave out spin–orbit coupling, which can change them.", "The remaining notes are on the crystal's structure and ground state.", "r²SCAN puts Cu's and Ag's filled d levels too high, so such a compound's gap is typically 0.6 to 1.1 eV too narrow, and can close.", "With spin–orbit coupling a gap in r²SCAN is usually too narrow, so it needn't be nearer the real one than the gap without."], "caution": "Some of these results are doubtful; see the notes after them.", "structure": {"cell": {"a": 17.015, "b": 4.011, "c": 7.764, "beta": 100.13}, "sites": [["Ag", "2a", 0, 0, 0], ["Ag", "4i", 0.3302, 0, 0.6794], ["Y", "4i", 0.3328, 0, 0.1698], ["Bi", "2c", 0, 0, 0.5], ["S", "4i", 0.1672, 0, 0.5866], ["S", "4i", 0.1691, 0, 0.0744], ["S", "4i", 0.4981, 0, 0.2437]], "relaxed_in": "r²SCAN", "starting_structure": "a calculated one from the Alexandria database"}, "values": {"gap_slope_with_pressure_meV_per_GPa": null, "gap_slope_with_log_volume_eV": null, "least_direct_gap_slope_with_log_volume_eV": null, "hydrostatic_bulk_modulus_GPa": null}, "ground_state": {"method": "r²SCAN", "program": "dft", "energy_above_hull_meV_per_atom": 29, "band_gap_eV": 1.52, "band_gap_with_spin_orbit_eV": 1.18, "magnetic_order": "none"}, "notes_on_the_results": {"notes": ["Under pressure the cell's shape doesn't follow smoothly, so the numbers that follow may be far off, and don't count as results. With 2% less and more volume (steps of 0.02 in ln V), and the shape and atoms relaxed, the pressure changes by +1.39 and −1.25 GPa, which is a bulk modulus of 66.1 GPa. Each 1% of volume changes a by 0.48%, b by 0.20% and c by 0.38%, and the angles too. The r²SCAN gap changes by −8 meV when squeezed and by +8 meV when stretched, so dE/d ln V is 0.42 eV and dE/dP is −6.4 meV per GPa. The least direct gap changes by −6 meV when squeezed and by +6 meV when stretched, so its dE/d ln V is 0.32 eV and its dE/dP is −4.9 meV per GPa."]}, "run_times": {"this_property": ["r²SCAN relaxation in a fixed cell, 9 runs (12 atoms, 162 k-points): from 12 s to 19 s (both of those: 2 steps) on 16 vCPUs (AMD EPYC), summing to 2.3 min.", "r²SCAN single point with band energies, 3 runs (12 atoms, 36 k-points, bands at 47 k-points): 16 to 17 s each on 4 vCPUs (AMD EPYC), summing to 50 s.", "Together these used 40 vCPU-minutes."]}}